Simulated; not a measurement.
{"formula": "Ru5PdAl6", "space_group": "Immm", "property": "phonon-limited electrical resistivity", "method": {"name": "Harmonic phonons and their coupling to the electrons by linear response in r²SCAN, without spin–orbit coupling, and then the Boltzmann equation, whose result our own script scales to the converged plasma energy", "program": "dft", "known_error": "In our tests it gave 0.35 to 1.6 times the measured resistivities of 37 compounds, and typically 0.85 times."}, "notes": ["The mesh of phonons stands for a supercell 13 Å wide. The electrons' smearing of 0.4 eV, with which the phonons were calculated, can hide a weak charge-density wave. For the sums over the Fermi surface, the phonons and their coupling were interpolated onto a much denser mesh.", "The resistivity that is given without an axis is the inverse of the conductivity's mean over directions, the mean free path is a mean too, and the plasma energy a root mean square.", "Spin fluctuations are left out, and if they are strong here they would add to the resistivity.", "In our tests on 20 superconductors, λ in r²SCAN was typically 1.5 times the value inferred from experiment."], "caution": "Some of these results are doubtful; see the notes after them.", "structure": {"cell": {"a": 4.225, "b": 5.99, "c": 12.655}, "sites": [["Ru", "2a", 0, 0, 0], ["Ru", "4i", 0, 0, 0.3392], ["Ru", "4j", 0.5, 0, 0.1682], ["Pd", "2d", 0.5, 0, 0.5], ["Al", "4h", 0, 0.2629, 0.5], ["Al", "8l", 0, 0.2434, 0.1706]], "relaxed_in": "r²SCAN", "starting_structure": "a calculated one from the Alexandria database"}, "values": {"resistivity_300K_microohm_cm": 12, "resistivity_by_axis_300K_microohm_cm": {"a": 11, "b": 11, "c": 16}, "resistivity_rise_300K_percent_per_K": 0.38, "resistivity_77K_microohm_cm": 1.5, "resistivity_of_8nm_wire_along_best_of_three_axes_300K_microohm_cm": 19, "current_weighted_mean_free_path_300K_nm": 10, "drude_lifetime_300K_fs": 15, "electronic_thermal_conductivity_by_wiedemann_franz_300K_W_per_m_K": 59, "plasma_energy_eV": 5.1, "plasma_energy_by_axis_eV": {"a": 5.5, "b": 5.2, "c": 4.4}, "root_mean_square_fermi_speed_1e6_m_per_s": 0.45, "states_of_both_spins_at_fermi_level_per_eV_per_atom": 0.64, "electron_phonon_coupling_lambda": 0.28, "transport_electron_phonon_coupling": 0.3, "phonon_energy_below_which_half_of_the_transport_coupling_lies_meV": 21, "phonon_energy_below_which_half_of_the_resistivity_at_77K_lies_meV": 19}, "ground_state": {"method": "r²SCAN", "program": "dft", "energy_above_hull_meV_per_atom": 2, "magnetic_order": "none"}, "notes_on_the_results": {"notes": ["In μΩ cm, the resistivity is 1207 times the transport coupling, λ_tr, over the square of the plasma energy in eV, times 0.93 for how fully 300 K excites the phonons, and times 0.96 for the rest: the current favours the states that scatter least, and the bands change within kT of the Fermi level. The rise with temperature and the value at 77 K are by Ziman's formula, which at 77 K lay 10 to 80% above the full Boltzmann equation in our tests.", "The wire is a square one along b, the best of three directions at right angles, whose walls scatter every electron diffusely. Wires in other directions may differ: in our two tests on cubic metals, they gave up to 7% more in NiAl, and about twice as much in ReO₃.", "The mean free path isn't scaled to the converged plasma energy, and its convergence with the mesh for the Fermi surface wasn't checked. With an eighth of the points on the mesh for the Fermi surface, the resistivity comes out within 1%, and the wire's differs by under 1%. The full mesh's density of states is within 3% of the converged one. The phonons' own mesh wasn't refined. The phonons were calculated directly at none of the wavevectors that would double the primitive cell, so an instability there could be missed."]}, "run_times": {"this_property": ["r²SCAN single point, 2 runs (12 atoms): 10 s (64 k-points) and 32 s (540 k-points) on 4 vCPUs (Intel Xeon).", "r²SCAN relaxation (12 atoms, 243 k-points, 4 steps): 12 s on 16 vCPUs (Intel Xeon).", "r²SCAN DFPT electron–phonon coupling with its ground state, Boltzmann resistivity and Eliashberg equations (12 atoms, 243 k-points, 9-point q-mesh, 4,608-point fine k- and q-mesh): 69 min on 60 vCPUs (Intel Xeon).", "Together these used 69 vCPU-hours."]}}